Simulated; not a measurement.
{"formula": "HfCo4Ga", "space_group": "F-43m", "property": "Bader charges", "method": {"name": "r²SCAN, with Bader's analysis of the density", "program": "our DFT code", "known_error": "In our tests on over 100 crystals, our DFT code's and VASP's mean charges of an element differed by 0.01 e in the median, and by about 0.3 e at most, in perchlorates, where our DFT code's match a calculation with all the electrons."}, "notes": ["A Bader charge is not an oxidation state: in a salt it's usually smaller, and in an alloy it also counts how the atoms share the space.", "Our own script averages the atoms' charges, and gives any maximum of the density on a bond between two like atoms of a non-metal or metalloid to those atoms.", "Electrons between the atoms, as in an electride, count as an atom's unless the density has a maximum there.", "The values leave out spin–orbit coupling.", "The remaining notes are on the crystal's structure and ground state.", "r²SCAN puts the magnetic metals Cr, Fe and Co too low in energy beside many of their compounds, so one that has been made can seem unstable, most of all where that element is among its competing phases.", "r²SCAN can give a metal moments that are too large, or that the real one lacks, and can choose the wrong order."], "structure": {"cell": {"a": 6.773}, "sites": [["Hf", "4a", 0, 0, 0], ["Co", "16e", 0.6254, 0.6254, 0.6254], ["Ga", "4c", 0.25, 0.25, 0.25]], "relaxed_in": "r²SCAN", "starting_structure": "a calculated one from the Alexandria database"}, "values": {"mean_charges_e": {"Hf": 1.57, "Co": -0.39, "Ga": 0.0}, "mean_basin_volumes_Å3": {"Hf": 13.0, "Co": 12.5, "Ga": 14.5}}, "ground_state": {"method": "r²SCAN", "program": "our DFT code", "energy_above_hull_meV_per_atom": 102, "magnetic_order": "ferromagnetic"}, "run_times": {"this_property": ["Our DFT code, r²SCAN single point with Bader charges (6 atoms, 12×12×12 k-mesh, spin-polarised): 74 s on 4 vCPUs (AMD EPYC)."]}}